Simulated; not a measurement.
{"formula": "Rb2La2PuO6", "space_group": "C2/m", "property": "magnetic ordering temperature, exchange couplings and magnons", "method": {"name": "r²SCAN+U (U = 1 eV on Pu) fit to collinear orders' energies, with a classical Monte Carlo", "program": "The DFT code and UppASD 6.0.2", "known_error": "Our tests had too few crystals with such spins to give its error."}, "notes": ["These values belong to the calculated collinear order, which may well not be the real one, and another order would have others.", "The couplings are from the energies of collinear orders, with the relaxed crystal held. 10 runs were made, in cells of up to 22 atoms. The k-meshes have 24 to 32 points.", "The Curie–Weiss temperature is much rougher than an ordering temperature, and can have the wrong sign where couplings compete.", "With the same couplings, quantum spins S would have mean-field and Curie–Weiss temperatures (S + 1)/S times as large as these classical ones.", "With a U the couplings and magnons may still be too strong. Classical spins order too low, which can hide that in the temperature.", "The remaining notes are on the crystal's structure and ground state.", "With spin–orbit coupling a gap in r²SCAN+U is usually too narrow, so it needn't be nearer the real one than the gap without.", "r²SCAN+U can choose the wrong magnetic order, or give one to a crystal that really has none."], "caution": "Some of these results are doubtful; see the notes after them.", "structure": {"cell": {"a": 6.367, "b": 10.936, "c": 6.911, "beta": 107.14}, "sites": [["Rb", "4g", 0, 0.1665, 0], ["La", "4h", 0, 0.3341, 0.5], ["Pu", "2c", 0, 0, 0.5], ["O", "4i", 0.2454, 0, 0.3313], ["O", "8j", 0.2063, 0.1619, 0.6666]], "relaxed_in": "r²SCAN+U (U = 1 eV on Pu)", "starting_structure": "a calculated one from the Alexandria database"}, "values": {"curie_temperature_K": null}, "ground_state": {"method": "r²SCAN+U", "program": "dft", "energy_above_hull_meV_per_atom": 49, "magnetic_order": "ferromagnetic", "kind_of_order_is_decided_in_this_method": false}, "notes_on_the_results": {"notes": ["Because of the f moments of Pu, none of the figures below is given as a value.", "They are fitted to E = −Σ J e·e over pairs of unit vectors, so a positive J favours parallel spins. There are 5 couplings, out to 8.7 Å, which take in those of longer bonds. They have as many terms as there are energies, so nothing tests the fit. The spins are Pu 4.0 μB, by the orders' net moments. Spin–orbit coupling is left out, and the functional describes the f moments of Pu badly, so what follows may be far from the truth.", "The chief couplings in meV, each with the first atom's number of such neighbours: Pu–Pu +0.01 (4 at 6.33 Å), +0.01 (2 at 6.37 Å), −0.01 (2 at 6.91 Å), 0.00 (2 at 7.90 Å), 0.00 (4 at 8.65 Å).", "All of one atom's couplings add up to: Pu +0.07 meV.", "In the model this order is stable against every small turn, so no spiral, canting or other order lies lower.", "In a classical Monte Carlo (UppASD) it orders at 0.15 K, against 0.26 K in mean field. In one direction the order has next to no stiffness, so the Monte Carlo's figure depends much on the shape of the sample that was simulated, and isn't given as a value. The Curie–Weiss temperature is +0.26 K for these classical spins.", "Magnons, by UppASD's linear spin-wave theory without anisotropy: their band is 0.06 meV wide, and the long waves' energy doesn't go as the square of their wavevector, so no stiffness is given for them.", "The remaining notes are on the crystal's structure and ground state.", "The ground state's moments on plutonium are the spins alone, without the orbital moments that spin–orbit coupling brings. The real moments on plutonium, and their order, may be quite different, or they may vanish.", "The magnetic order is undecided, since the lowest states are too close to rank with confidence."]}, "run_times": {"this_property": ["r²SCAN+U single point, 8 runs (22 atoms, spin-polarised): from 27 s (32 k-points) to 1.9 min (24 k-points) on 16 vCPUs (Intel Xeon), summing to 5.8 min.", "r²SCAN+U single point, 2 runs (22 atoms, 24 k-points, spin-polarised): 28 to 41 s each on 4 vCPUs (AMD EPYC).", "UppASD, classical Heisenberg Monte Carlo temperature scan with the model's ground state and spin waves (1 spin and 7 couplings per cell, supercells of some thousands of spins): 18 s on 16 vCPUs (AMD EPYC).", "Together these used 1.7 vCPU-hours."]}}